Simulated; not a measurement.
{"series": "Ga through openings in monolayer 1T-PtS₂", "what_changes": "the opening", "about": "These values are gathered from the members' own records, and the series may have further members that aren't given here. A pair of members is compared in the methods that have both. The methods disagree on it if two put it in opposite orders, each by more than any stated margin, and it's otherwise too close to tell if one is within that margin. Signs are counted likewise. A percentage is null where the mean size is within the margin. Agreement between methods doesn't show that they're right.", "quantities": [{"quantity": "the barrier for one neutral atom to pass through, from where it lands on the upper face (0 where it falls into the opening; a low one can hide a deep trap, as it leaves out the energy to get away), in eV", "methods_and_checks": ["Plane-wave PAW DFT in our DFT code, on a neutral, free-standing sheet. r²SCAN+rVV10 (in TaS₂ and NbS₂, rev-vdW-DF2) relaxed the minima and paths, which the learned potential PET-MAD-S 1.6 proposed, and the other functionals are single points at its structures. The barriers are unchecked, as we found no measured one for a metal's passage through a known opening. Against related measurements, mostly on supported sheets or bulk crystals, r²SCAN+rVV10 missed two of our marks. Taking a top under the free atom's energy plus 0.3 eV as passable, it gave 4 of 5 reported outcomes (3 of them inferred with DFT's help), but not the only one that was blocked, Au at bilayer silica. For K on graphene it gave a binding 46% (0.46 eV) stronger, and a height just over 7% lower, than those on graphite, against marks of 25% and 7%. It met our marks on 6 bond lengths in graphene's holes (1.2% off on average; 4 are EXAFS fits of N-doped carbon powders) and on adatoms' sites and magnetism (5 of 6 right, but not Co's site). The search can miss a lower path or minimum. A second one, with other random starts and twice the effort, moved 5 of 58 random cases' barriers by over 0.1 eV: one down by 0.4 eV (53%), and four up by 8 to 14%. Another learned potential led DFT to a barrier over 0.1 eV lower in 2 of 27 (by 4 to 5%), and to such a deeper minimum in 1 of 28 (by 7% of its binding). Cells about twice as large moved 10 barriers by 0.05 eV on average (1.5% of their mean, but 45% of the smallest), and their binding energies by up to 7%, though the cases that depend most on the k-mesh weren't among them. In 4 cases VASP, on the same structures, differed by up to 0.02 eV in the barrier (at most 8%) and up to 0.13 eV in the binding energy (29% of that one)."], "members": [{"member": "no defect", "note": "A trap lies on the path, out of which the atom has to climb about 3.6 eV in r²SCAN+rVV10, more than the barrier from above.", "r²SCAN+rVV10": 2.4, "HSE06+rVV10": 2.39, "rev-vdW-DF2": 2.76, "RPBE": 2.8}, {"member": "one S vacancy in the upper face", "note": "From above the atom can stop at a height of 2.2 Å, but a way that never rises more than 0.1 eV above that leads on to a minimum that is 0.31 eV lower, in r²SCAN+rVV10 on the coarser k-mesh. So that minimum is taken as the landing. On the way from below the atom meets a trap, out of which it has to climb about 1.7 eV in r²SCAN+rVV10, more than the barrier from that side. The finer k-mesh moved r²SCAN+rVV10's binding energy from 2.99 to 3.25 eV, so it probably depends on the cell's size too.", "r²SCAN+rVV10": 1.73, "HSE06+rVV10": 1.85, "rev-vdW-DF2": 1.66, "RPBE": 1.62}, {"member": "two S vacancies, one in each face and as close as they can be", "note": "A trap lies on the path, out of which the atom has to climb about 1.2 eV in r²SCAN+rVV10, more than the barrier from above. In r²SCAN+rVV10 the opening holds the atom 1.9 eV more tightly than the perfect sheet does, so getting away costs more than passing. ", "r²SCAN+rVV10": 0.77, "HSE06+rVV10": 0.73, "rev-vdW-DF2": 1.14, "RPBE": 1.21}], "agreement": {"margin": 0.1, "all methods": {"on_each_member's_sign": {"agree": 3, "disagree": 0}, "on_each_pair's_order": {"agree": 3, "disagree": 0}}, "HSE06+rVV10 against r²SCAN+rVV10": {"on_each_member's_sign": {"agree": 3, "disagree": 0}, "on_each_pair's_order": {"agree": 3, "disagree": 0}, "mean_difference": 0.0233, "mean_absolute_difference_as_percent_of_the_mean_size": 3.5, "mean_absolute_difference_in_changes_between_members_as_percent_of_their_mean_size": 9.8}, "rev-vdW-DF2 against r²SCAN+rVV10": {"on_each_member's_sign": {"agree": 3, "disagree": 0}, "on_each_pair's_order": {"agree": 3, "disagree": 0}, "mean_difference": 0.22, "mean_absolute_difference_as_percent_of_the_mean_size": 16.3, "mean_absolute_difference_in_changes_between_members_as_percent_of_their_mean_size": 27.0}, "RPBE against r²SCAN+rVV10": {"on_each_member's_sign": {"agree": 3, "disagree": 0}, "on_each_pair's_order": {"agree": 3, "disagree": 0}, "mean_difference": 0.243, "mean_absolute_difference_as_percent_of_the_mean_size": 19.4, "mean_absolute_difference_in_changes_between_members_as_percent_of_their_mean_size": 33.7}}}, {"quantity": "the atom's binding energy in the deepest minimum that was found at the opening with the sheet's atoms in their places, from the free atom (positive where it binds), in eV", "methods_and_checks": ["Plane-wave PAW DFT in our DFT code, on a neutral, free-standing sheet. r²SCAN+rVV10 (in TaS₂ and NbS₂, rev-vdW-DF2) relaxed the minima and paths, which the learned potential PET-MAD-S 1.6 proposed, and the other functionals are single points at its structures. The barriers are unchecked, as we found no measured one for a metal's passage through a known opening. Against related measurements, mostly on supported sheets or bulk crystals, r²SCAN+rVV10 missed two of our marks. Taking a top under the free atom's energy plus 0.3 eV as passable, it gave 4 of 5 reported outcomes (3 of them inferred with DFT's help), but not the only one that was blocked, Au at bilayer silica. For K on graphene it gave a binding 46% (0.46 eV) stronger, and a height just over 7% lower, than those on graphite, against marks of 25% and 7%. It met our marks on 6 bond lengths in graphene's holes (1.2% off on average; 4 are EXAFS fits of N-doped carbon powders) and on adatoms' sites and magnetism (5 of 6 right, but not Co's site). The search can miss a lower path or minimum. A second one, with other random starts and twice the effort, moved 5 of 58 random cases' barriers by over 0.1 eV: one down by 0.4 eV (53%), and four up by 8 to 14%. Another learned potential led DFT to a barrier over 0.1 eV lower in 2 of 27 (by 4 to 5%), and to such a deeper minimum in 1 of 28 (by 7% of its binding). Cells about twice as large moved 10 barriers by 0.05 eV on average (1.5% of their mean, but 45% of the smallest), and their binding energies by up to 7%, though the cases that depend most on the k-mesh weren't among them. In 4 cases VASP, on the same structures, differed by up to 0.02 eV in the barrier (at most 8%) and up to 0.13 eV in the binding energy (29% of that one)."], "members": [{"member": "no defect", "note": "In its deepest minimum the guest has taken the site of one Pt, which it has pushed 1.5 Å away. That minimum still counts, as that atom keeps at least half of its bonds.", "r²SCAN+rVV10": 3.02, "HSE06+rVV10": 2.88, "rev-vdW-DF2": 2.55, "RPBE": 2.09}, {"member": "one S vacancy in the upper face", "note": "In r²SCAN+rVV10 a minimum with an atom of the sheet out of its place lies 0.24 eV deeper. The finer k-mesh moved r²SCAN+rVV10's binding energy from 2.99 to 3.25 eV, so it probably depends on the cell's size too.", "r²SCAN+rVV10": 3.25, "HSE06+rVV10": 3.37, "rev-vdW-DF2": 2.7, "RPBE": 1.94}, {"member": "two S vacancies, one in each face and as close as they can be", "r²SCAN+rVV10": 3.67, "HSE06+rVV10": 3.8, "rev-vdW-DF2": 3.07, "RPBE": 2.33}], "agreement": {"margin": 0.1, "all methods": {"on_each_member's_sign": {"agree": 3, "disagree": 0}, "on_each_pair's_order": {"agree": 2, "disagree": 1}}, "HSE06+rVV10 against r²SCAN+rVV10": {"on_each_member's_sign": {"agree": 3, "disagree": 0}, "on_each_pair's_order": {"agree": 3, "disagree": 0}, "mean_difference": 0.0367, "mean_absolute_difference_as_percent_of_the_mean_size": 3.9, "mean_absolute_difference_in_changes_between_members_as_percent_of_their_mean_size": 41.5}, "rev-vdW-DF2 against r²SCAN+rVV10": {"on_each_member's_sign": {"agree": 3, "disagree": 0}, "on_each_pair's_order": {"agree": 3, "disagree": 0}, "mean_difference": -0.54, "mean_absolute_difference_as_percent_of_the_mean_size": 16.3, "mean_absolute_difference_in_changes_between_members_as_percent_of_their_mean_size": 20.0}, "RPBE against r²SCAN+rVV10": {"on_each_member's_sign": {"agree": 3, "disagree": 0}, "on_each_pair's_order": {"agree": 2, "disagree": 1}, "mean_difference": -1.19, "mean_absolute_difference_as_percent_of_the_mean_size": 36.0, "mean_absolute_difference_in_changes_between_members_as_percent_of_their_mean_size": 63.1}}}]}